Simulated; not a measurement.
{"formula": "LiTl3S2", "space_group": "C2/m", "property": "one free layer's structure and bands, and the energy to peel it off the crystal", "method": {"name": "r²SCAN+rVV10, with HSE06 for the gap that is marked so", "program": "dft", "known_error": "In our tests its exfoliation energies lay within the wide scatter of measurements for three crystals and 35% under the one measurement for a fourth, the gaps of 11 monolayers were on average a fifth narrower than tunnelling spectra give on a substrate (which itself narrows them), and the ionisation energies of three dichalcogenides were within 0.15 eV of the usual values on a substrate, so that with the narrow gaps their affinities came out 0.4 to 0.6 eV too large, while wide-gap BN's ionisation energy was 1.5 eV too small. Those tests were all without HSE06."}, "notes": ["Here k is in the reciprocal vectors of the layer's cell.", "The layer's other figures leave out spin–orbit coupling.", "The layer was relaxed with about 14 Å of vacuum between its images, keeping its symmetry, and wasn't tested for distortions or unstable vibrations. Its cell is converged to about 0.3% by its stress, with any steps made between relaxations in fixed cells.", "The space group and the ground state are the bulk crystal's, as are the sizes of the errors in the later notes, though their warnings about the method hold for the layer too.", "The remaining notes are on the crystal's structure and ground state.", "The gap in r²SCAN+rVV10 is typically 20 to 30% too narrow, by our tests."], "caution": "Some of these results are doubtful; see the notes after them.", "structure": {"free_layer": {"layer_group_in_its_standard_setting": "c2/m11", "cell": {"a": 3.963, "b": 10.0, "gamma": 101.43}, "columns": ["element", "x", "y", "height_Å"], "atoms": [["Li", 0.0742, 0.1484, -0.028], ["Li", 0.9258, 0.8516, 0.028], ["Tl", 0.5908, 0.1816, -2.929], ["Tl", 0.3992, 0.7985, -2.754], ["Tl", 0.2289, 0.4579, -1.651], ["Tl", 0.7711, 0.5421, 1.651], ["Tl", 0.6008, 0.2015, 2.754], ["Tl", 0.4092, 0.8184, 2.929], ["S", 0.9978, 0.9956, -1.973], ["S", 0.6521, 0.3041, -0.089], ["S", 0.3479, 0.6959, 0.089], ["S", 0.0022, 0.0044, 1.973]], "relaxed_in": "r²SCAN+rVV10"}, "bulk_crystal": {"cell": {"a": 16.929, "b": 3.963, "c": 11.296, "beta": 122.8}, "sites": [["Li", "4i", 0.0731, 0, 0.1519], ["Tl", "4i", 0.1494, 0, 0.5052], ["Tl", "4i", 0.2696, 0, 0.8664], ["Tl", "4i", 0.4484, 0, 0.2608], ["S", "4i", 0.0962, 0, 0.9534], ["S", "4i", 0.3552, 0, 0.6894]], "relaxed_in": "r²SCAN+rVV10", "starting_structure": "a calculated one from the Alexandria database"}}, "values": {"exfoliation_energy_meV_per_Å2": 22.0, "exfoliation_energy_meV_per_atom": 71, "layer_band_gap_eV": 2.0, "layer_gap_is_direct": false, "layer_least_direct_gap_eV": 2.27, "layer_valence_top_at": "a point near k = (0, 0.36)", "layer_conduction_bottom_at": "k = (0.5, 0)", "layer_band_gap_hse06_eV": 2.34, "layer_band_gap_with_spin_orbit_eV": 1.89, "layer_ionisation_energy_eV": 4.88, "layer_electron_affinity_eV": 2.87, "layer_magnetic_order": "none", "layer_thickness_between_outermost_nuclei_Å": 5.86, "layer_strain_when_freed_percent": {"least": 0.0, "greatest": 0.2}, "layer_spacing_in_the_crystal_Å": 8.22, "shortest_contact_between_layers_Å": 3.56}, "ground_state": {"method": "r²SCAN+rVV10", "program": "dft", "energy_above_hull_meV_per_atom": 36, "magnetic_order": "none"}, "notes_on_the_results": {"notes": ["Where the edges lie is less sure than the gap, since other valleys may come close.", "In HSE06, by the DFT code, at the same positions and without spin–orbit coupling, the layer's gap is 2.34 eV, indirect by 0.22 eV. The crystal's gap in HSE06 is 1.51 eV.", "In the DFT code's r²SCAN+rVV10, the layer's gap is 1.89 eV with spin–orbit coupling and 2.00 eV without.", "The shortest contact between the crystal's layers is Tl–S, which may be partly a chemical bond, unlike those in the van der Waals crystals of our tests."]}, "run_times": {"this_property": ["r²SCAN+rVV10 single point, 6 runs (12 atoms): from 9 s to 11 s (both of those: 18 k-points, cell with vacuum) on 4 vCPUs, summing to 59 s.", "r²SCAN+rVV10 single point, 5 runs (12 atoms, 72 k-points): 4 to 9 s each on 16 vCPUs, summing to 33 s.", "r²SCAN+rVV10 relaxation in a fixed cell, 4 runs (12 atoms, 18 k-points, cell with vacuum): from 6 s (4 steps) to 12 s (5 steps) on 16 vCPUs, summing to 34 s.", "r²SCAN+rVV10 single point with band energies, 6 runs (12 atoms): from 4 s (12 k-points, bands at 12 k-points) to 21 s (12 k-points, bands at 94 k-points) on 16 vCPUs, summing to 71 s.", "HSE06 single point with band energies (12 atoms, 12 k-points, bands at 6 k-points): 33 s on 32 vCPUs (Intel Xeon).", "HSE06 single point with band energies (12 atoms, 54 k-points, bands at 6 k-points): 57 s on 16 vCPUs (AMD EPYC).", "r²SCAN+rVV10+SOC single point with band energies, 2 runs (12 atoms, 12 k-points, cell with vacuum): 7 s (with a search for the band edges over many further k-points) and 8 s (bands at 15 k-points) on 16 vCPUs (AMD EPYC).", "Together these used 78 vCPU-minutes."]}}